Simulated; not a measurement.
{"formula": "AgZnInSe3", "space_group": "Cm", "property": "point defect", "of": {"defect": "In vacancy"}, "method": {"name": "HSE06 supercell at one k-point, with the atoms held where r²SCAN+rVV10 left them after a search in PBEsol, and corrected for its size", "program": "VASP 6.6.1, with our DFT code for the band gap and the permittivities, and pydefect 0.10.1 for the correction", "known_error": "This sort of defect wasn't checked systematically, but donors' levels deeper than 0.1 eV were 0.3 eV from measured ones on average, and anion vacancies' 0.5 eV; it binds localised holes less deeply than our study in r²SCAN, by up to 2 eV in the widest gaps."}, "notes": ["VASP then ran HSE06 on six of the defect's structures and on the perfect cell, with the atoms held. Those are the states that were stable in r²SCAN or might become so, and the hybrid hasn't tested any other charge. The valence-band top is the perfect cell's highest level, moved by r²SCAN's step from its k-point to the true top, and the gap of 1.0 eV is HSE06's by our DFT code.", "At a charge of −1 or above, the vacancy's holes can bond the anions around it in many ways. So further starting structures brought those anions together, or moved one towards the empty site. The most promising new structures, if any, were also relaxed in r²SCAN+rVV10, and count where it finds them clearly lower. A still lower one isn't ruled out.", "Only the nearest neighbours are listed, so longer bonds may be left out.", "The remaining notes are on the crystal's structure and ground state.", "r²SCAN+rVV10 puts Cu's and Ag's filled d levels too high, so such a compound's gap is typically 0.6 to 1.1 eV too narrow, and can close."], "caution": "Some of these results are doubtful; see the notes after them.", "values": {"host_band_gap_eV": 0.95, "stable_charges": [1, -1, -2], "further_charges_may_be_stable": true, "transition_levels": [{"charges": "+1/-1", "above_valence_band_eV": null, "below_conduction_band_eV": null}, {"charges": "-1/-2", "above_valence_band_eV": null, "below_conduction_band_eV": null}]}, "structure": {"cell": {"a": 13.861, "b": 4.132, "c": 5.985, "beta": 115.6}, "sites": [["Ag", "2a", 0, 0, 0], ["Zn", "2a", 0.3405, 0, 0.3465], ["In", "2a", 0.6696, 0, 0.6629], ["Se", "2a", 0.1792, 0, 0.9424], ["Se", "2a", 0.496, 0, 0.2661], ["Se", "2a", 0.8344, 0, 0.5642]], "relaxed_in": "r²SCAN+rVV10", "starting_structure": "a calculated one, made by putting other elements into a structure from the Materials Project or the Crystallography Open Database and relaxing it with the learned potential PET-OMat"}, "ground_state": {"method": "r²SCAN+rVV10", "program": "our DFT code", "energy_above_hull_meV_per_atom": 18, "magnetic_order": "none"}, "notes_on_the_results": {"notes": ["Charges from +1 to −3 were calculated, in a supercell of 48 atoms whose images lie 10.2 Å apart. There, at one mean-value k-point, away from Γ, VASP relaxed 26 defect structures with PBEsol, and then, with r²SCAN+rVV10, the best at each charge that the defect held. A relaxation stops, often at its first step in the second functional, once it is predicted to gain under 4 meV more in the first or 8 meV in the second, and that gain is counted. One that runs out of steps may have up to 50 meV left. The size correction (after Kumagai and Oba) uses a static permittivity of 9.7 to 10.5 by axis, from our DFT code's perturbation theory with r²SCAN. That functional gives this crystal a direct gap of only 0.42 eV, so the permittivity is a rough one, from a coarse k-mesh that avoids the points of high symmetry.", "A hybrid can put a charge's structures and spins in another order than r²SCAN+rVV10 does, and tends to favour bonds between anions. So any other one that r²SCAN+rVV10 had relaxed was to be repeated too, if by r²SCAN+rVV10's differences of energy it would come within 0.2 eV of being stable in HSE06, or within 0.8 eV where it has more such bonds than r²SCAN+rVV10's choice. That added one run, at a charge of +1, but that changes none of the stable states.", "As the Fermi level rises through the gap, the defect's charge goes from +1 to −1, then −2.", "At a charge of −2, with one unpaired electron and 39% of the atoms' spin on one Se, its 4 nearest Se (at first 2.55 to 2.63 Å away) move by 0.2 to 0.5 Å inwards. At a charge of −1, one Se atom nearby moves 1.0 Å towards the site, and then has 1 Se at 2.44 Å, 1 Ag at 2.63 Å and 1 In at 2.66 Å, while one other Se atom moves 0.8 Å towards the site. At a charge of +1, one Se atom nearby moves 2.4 Å, into the empty site, and then has 2 Se at 2.41 to 2.47 Å.", "The study in r²SCAN has these doubts, which the hybrid hasn't tested. With the Fermi level at the conduction-band bottom, Zn on In's site and a distant vacancy of Zn together cost 1.2 eV less, so there this vacancy may turn into such a pair.", "Separate calculations, on this crystal or similar ones, suggest that, at a charge of −2 or −3, the vacancy may have a lower structure than this search found, in which an atom of another element has left its own site for the empty one. So the values that this is estimated to change most aren't given, and others may be off by some tenths of an eV. The other values and notes are for the structures that were found, which may persist behind a barrier that wasn't calculated."]}, "run_times": {"this_property": ["Our DFT code, r²SCAN single point, 2 runs (6 atoms): 14 s (64 k-points) and 22 s (243 k-points) on 4 vCPUs (AMD EPYC).", "Our DFT code, r²SCAN single point with band energies (6 atoms, 144 k-points, bands at 283 k-points): 15 s on 16 vCPUs (AMD EPYC).", "Our DFT code, r²SCAN single point with band energies, 2 runs (6 atoms): 9 s (135 k-points, bands at 4 k-points) and 14 s (144 k-points, bands at 10 k-points) on 4 vCPUs (AMD EPYC).", "Our DFT code, HSE06 single point with band energies (6 atoms, 135 k-points, bands at 1 k-point): 85 s on 16 vCPUs (AMD EPYC).", "Our DFT code, HSE06 single point (6 atoms, 135 k-points): 72 s on 16 vCPUs (AMD EPYC).", "Our DFT code, r²SCAN DFPT permittivity and Born charges with their ground state (6 atoms, 48 k-points): 2.8 min on 4 vCPUs (AMD EPYC).", "Our DFT code, r²SCAN DFPT Γ-point phonons with their ground state (6 atoms, 48 k-points): 4.2 min on 16 vCPUs (AMD EPYC).", "pydefect, finite-size charge corrections, 43 runs: 2 to 4 s each on 4 vCPUs, summing to 1.8 min.", "Its runs, timed or not, include those on the perfect crystal, and the semilocal search for the defect's structures."]}}